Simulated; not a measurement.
{"formula": "Cu2MgGeTe4", "space_group": "I-42m", "property": "Raman spectrum", "method": {"name": "harmonic modes at Γ, from force constants by displacements in r²SCAN+rVV10, and Born charges and Raman tensors by perturbation theory in r²SCAN, with Placzek's formula for a powder's areas at 532 nm and 300 K, off resonance", "program": "The DFT code, with our own scripts for the modes, their symmetries and their areas", "known_error": "In our tests on 40 insulators, half of 110 measured Raman lines were met within 1.4%, and nine in ten within 7%."}, "notes": ["Strongest means of largest area. Widths aren't calculated, and a narrow line may stand taller.", "Only a few kinds of bond are examined in naming a mode's motion, so it may also stretch others.", "The values leave out spin–orbit coupling.", "The remaining notes are on the crystal's structure and ground state.", "The ground state's two gaps alone don't show whether spin–orbit coupling has inverted the bands.", "r²SCAN+rVV10 puts Cu's and Ag's filled d levels too high, so such a compound's gap is typically 0.6 to 1.1 eV too narrow, and can close.", "With spin–orbit coupling a gap in r²SCAN+rVV10 is usually too narrow, unless the bands are inverted, so it needn't be nearer the real one than the gap without."], "caution": "Some of these results are doubtful; see the notes after them.", "structure": {"cell": {"a": 6.142, "c": 11.887}, "sites": [["Cu", "4d", 0, 0.5, 0.25], ["Mg", "2a", 0, 0, 0], ["Ge", "2b", 0, 0, 0.5], ["Te", "8i", 0.2379, 0.2379, 0.3636]], "relaxed_in": "r²SCAN+rVV10", "starting_structure": "a calculated one from the Alexandria database"}, "values": {"lines_allowed_by_symmetry": 14, "strongest_line_cm-1": null, "strongest_line_percent_of_area": null, "strongest_line_efficiency_1e-9_per_cm_per_sr": null, "total_efficiency_1e-9_per_cm_per_sr": null, "lines": [{"frequency_cm-1": 47, "symmetry": "E", "area_percent_of_strongest": null, "kinetic_energy_and_motion": "Te 67%, Cu 21%"}, {"frequency_cm-1": 64, "symmetry": "B1", "area_percent_of_strongest": null, "kinetic_energy_and_motion": "Cu 60%, Te 40%"}, {"frequency_cm-1": 76, "symmetry": "E", "area_percent_of_strongest": null, "kinetic_energy_and_motion": "Te 63%, Cu 23%"}, {"frequency_cm-1": 83, "symmetry": "B2", "area_percent_of_strongest": null, "kinetic_energy_and_motion": "Te 71%, Ge 16%"}, {"frequency_cm-1": 127, "symmetry": "A1", "area_percent_of_strongest": null, "kinetic_energy_and_motion": "Te 100%"}, {"frequency_cm-1": 141, "symmetry": "A1", "area_percent_of_strongest": null, "kinetic_energy_and_motion": "Te 100%"}, {"frequency_cm-1": 144, "symmetry": "B2", "area_percent_of_strongest": null, "kinetic_energy_and_motion": "Cu 83%, Te 16%; stretches Cu–Te"}, {"frequency_cm-1": 157, "symmetry": "E", "area_percent_of_strongest": null, "kinetic_energy_and_motion": "Cu 78%, Te 19%; stretches Cu–Te"}, {"frequency_cm-1": 172, "symmetry": "B1", "area_percent_of_strongest": null, "kinetic_energy_and_motion": "Te 60%, Cu 40%; stretches Cu–Te"}, {"frequency_cm-1": 176, "symmetry": "E", "area_percent_of_strongest": null, "kinetic_energy_and_motion": "Cu 61%, Te 39%; stretches Cu–Te"}, {"frequency_cm-1": 211, "symmetry": "E", "area_percent_of_strongest": null, "kinetic_energy_and_motion": "Ge 69%, Te 30%; stretches Ge–Te"}, {"frequency_cm-1": 220, "symmetry": "B2", "area_percent_of_strongest": null, "kinetic_energy_and_motion": "Ge 63%, Te 31%; stretches Ge–Te"}, {"frequency_cm-1": 242, "symmetry": "E", "area_percent_of_strongest": null, "kinetic_energy_and_motion": "Mg 87%"}, {"frequency_cm-1": 267, "symmetry": "B2", "area_percent_of_strongest": null, "kinetic_energy_and_motion": "Mg 77%"}], "optical_modes_by_where_symmetry_allows_them": {"Raman": "2A1 + 2B1", "Raman and infrared": "4B2 + 6E", "neither Raman nor infrared": "A2"}, "mean_electronic_permittivity": 12.38}, "ground_state": {"method": "r²SCAN+rVV10", "program": "dft", "energy_above_hull_meV_per_atom": 31, "magnetic_order": "none"}, "notes_on_the_results": {"notes": ["In r²SCAN+rVV10 the least direct gap is only 0.42 eV, under our limit of 0.7 eV, below which a response of third order depends strongly on the gap, and may not be converged. So the lines' areas are unsettled, and nothing that rests on them counts as a value.", "Its lines under 50 cm⁻¹ aren't counted among the strongest, in the shares or in the efficiencies. They lie close to the laser's own line, and their areas go nearly as the inverse square of an unsure frequency. As calculated, and in percent of the strongest line above 50 cm⁻¹, the area is 3 at 47 cm⁻¹.", "By the unsettled areas, the line of largest area above 50 cm⁻¹, at 141 cm⁻¹ and of symmetry A1, has an efficiency of 141544 × 10⁻⁹ per cm and steradian, and 56% of the area of all the transverse lines above 50 cm⁻¹. Together, they have 251950 × 10⁻⁹ per cm and steradian.", "In the vibration at 141 cm⁻¹, with the largest move of an atom taken as 0.1 Å, the first-order changes of length include +0.05 Å for Cu–Te (2.56 Å long), −0.09 Å for Ge–Te (2.63 Å long) and −0.02 Å for Mg–Te (2.79 Å long).", "With a least direct gap of only 0.42 eV in r²SCAN+rVV10, the Raman strengths are rough, and in our test a gap of 1.2 eV gave ZnO the wrong strongest line. They grow fast as a gap narrows, so any error in the gap shows in them, and a laser of 2.33 eV that is near the real gap, or above it, gives other strengths, by resonance.", "Polar modes are given at their transverse frequencies, with only the Raman area that is scattered within about 15 cm⁻¹ of those. Their longitudinal and oblique waves scatter at other frequencies, up to 274 cm⁻¹, and are left out of the lines, the total and the shares.", "A separate calculation of its harmonic spectrum, by frozen waves, found no imaginary mode at its own wavevectors."]}, "run_times": {"this_property": ["r²SCAN+rVV10 finite-difference Γ-point phonons with their ground state (8 atoms, 200 k-points): 2.4 min on 16 vCPUs (AMD EPYC).", "r²SCAN DFPT permittivity and Born charges with their ground state (8 atoms, 200 k-points, further k-points of its own for the field's response): 4.5 min on 4 vCPUs (Intel Xeon).", "r²SCAN DFPT Raman tensors and χ⁽²⁾ with their ground state (8 atoms, 4×4×4 k-mesh, 9×9×9 k-mesh for the density and further k-points of its own for the field's response): 24 min on 16 vCPUs (AMD EPYC).", "Together these used 7.3 vCPU-hours."]}}